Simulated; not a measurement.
{"formula": "MnScInSe3", "space_group": "P2_1/m", "property": "relaxed structure and formation energy", "method": {"name": "r²SCAN+rVV10", "program": "dft"}, "notes": ["A learned potential took the relaxation's first steps, and DFT finished it. No distortion of lower symmetry was looked for, except any that an order of spins or orbitals brings, so the crystal may be unstable against one.", "The hull is built from a list of measured and predicted phases of these elements, in the same method. Most of those were relaxed by a learned potential and then loosely by DFT, which in a few left the potential's cell as it was.", "In our tests the cohesive energies of 22 transition metals missed by 0.4 eV per atom on average, and a compound carries its elements' errors in proportion.", "A label such as Se1 counts that element's sites, in the structure's order.", "Our list of phases has no other structure of this formula, so none was compared.", "Without a U, the gap in r²SCAN+rVV10 of a compound with moments on an open d shell can be several times too narrow.", "r²SCAN+rVV10 can choose the wrong magnetic order, or give one to a crystal that really has none."], "structure": {"cell": {"a": 7.825, "b": 3.919, "c": 10.546, "beta": 109.54}, "sites": [["Mn", "2e", 0.0531, 0.25, 0.1101], ["Sc", "2e", 0.6887, 0.25, 0.6356], ["In", "2e", 0.2831, 0.25, 0.7858], ["Se", "2e", 0.0671, 0.25, 0.3483], ["Se", "2e", 0.5586, 0.25, 0.3695], ["Se", "2e", 0.7597, 0.25, 0.9193]], "relaxed_in": "r²SCAN+rVV10", "before_relaxation": {"source": "a calculated one from the Open Quantum Materials Database", "space_group": "P2_1/m", "cell": {"a": 7.996, "b": 3.984, "c": 10.414, "beta": 109.32}, "sites": [["Mn", "2e", 0.069, 0.25, 0.1173], ["Sc", "2e", 0.6815, 0.25, 0.6361], ["In", "2e", 0.2651, 0.25, 0.7831], ["Se", "2e", 0.0785, 0.25, 0.3546], ["Se", "2e", 0.5545, 0.25, 0.365], ["Se", "2e", 0.7594, 0.25, 0.9265]]}}, "values": {"formation_energy_eV_per_atom": -1.172, "energy_above_hull_meV_per_atom": 71, "cohesive_energy_eV_per_atom": 4.24, "band_gap_eV": 0.89, "gap_is_direct": false, "least_direct_gap_eV": 1.28, "density_g_per_cm3": 4.92, "volume_Å3_per_atom": 25.4, "magnetic_order": "antiferromagnetic", "kind_of_order_is_decided_in_this_method": true, "net_moment_μB_per_formula_unit": 0.0, "dimensions_of_bonding": 3, "is_polar": false, "nearest_neighbours_Å": {"Mn–Se": 2.48, "Sc–Se": 2.65, "In–Se": 3.07}, "neighbours": {"Mn": "4 Se (1 at 2.48, 1 at 2.50 and 2 at 2.53 Å) and 2 Mn at 2.94 Å [MnSe₄ tetrahedron, angles 102 to 122°]", "Sc": "6 Se at 2.65 to 2.85 Å [ScSe₆ octahedron, angles 85 to 95°]", "In": "5 Se (2 at 3.07, 2 at 3.28 and 1 at 3.52 Å) [2 more Se at 3.78 Å]", "Se1": "1 Mn at 2.48 Å, 2 Sc at 2.70 Å and 2 In at 3.28 Å", "Se2": "3 Sc (1 at 2.65 and 2 at 2.74 Å) and 2 In at 3.07 Å", "Se3": "3 Mn (1 at 2.50 and 2 at 2.53 Å), 1 Sc at 2.85 Å and 1 In at 3.52 Å"}, "shortest_distances_of_other_pairs_Å": {"Mn–Sc": 3.39, "Mn–In": 3.73, "Sc–Sc": 3.88, "In–In": 3.92, "Sc–In": 3.99}, "lowest_mixture_of_other_formulas": [{"formula": "Sc2Se3", "space_group": "Fddd", "share_of_atoms": 0.417, "formation_energy_eV_per_atom": -1.976, "structure_is_from": "the Materials Project"}, {"formula": "MnSe", "space_group": "P6_3/mmc", "share_of_atoms": 0.333, "formation_energy_eV_per_atom": -0.93, "structure_is_from": "the Materials Project"}, {"formula": "InSe", "space_group": "R3m", "share_of_atoms": 0.167, "formation_energy_eV_per_atom": -0.654, "structure_is_from": "the Materials Project"}, {"formula": "In", "share_of_atoms": 0.083}], "energy_above_that_mixture_meV_per_atom": 71}, "notes_on_the_results": {"notes": ["Through its 4 Se, Mn shares edges with 2 Mn and 2 Sc, and corners with 2 Mn (Mn–Se–Mn 102°), 1 Sc and 5 In. Through its 6 Se, Sc shares a face with 1 In, edges with 2 Mn, 4 Sc and 1 In, and corners with 1 Mn and 6 In. Through its 5 Se, In shares a face with 1 Sc, edges with 1 Sc and 2 In, and corners with 5 Mn and 6 Sc.", "The formation energy is relative to antiferromagnetic δ-Mn (lower in r²SCAN+rVV10 than its usual form), hcp Sc (ferromagnetic in r²SCAN+rVV10, unlike the real metal; the moments lower that metal by about 40 meV per Sc atom), fcc In and trigonal Se.", "The band gap is indirect, from the zone-boundary point k = (0.5, 0, −0.5) to the zone-boundary point k = (0, 0.5, 0). The least direct gap lies at the zone-boundary point k = (0, 0, 0.5). Here k is in the reciprocal axes of the conventional cell."], "on_the_method": {"known_error": "On compounds with a large volume per atom in our tests, it missed measured formation enthalpies by 0.06 eV per atom and volumes by 1.7% on average. Its competing phases and elements may have used any of our builds. Put on one zero, their energies agreed within 0.13 meV per atom in nine of ten, but about one magnetic run in fifty ended in another state."}}, "run_times": {"relaxation_and_ground_state": ["The learned potential PET-OMat, first guess at the structure, which DFT may not use (12 atoms): 9 s on 4 vCPUs (Intel Xeon).", "r²SCAN+rVV10 single point (12 atoms, 36 k-points, spin-polarised): 35 s on 4 vCPUs (Intel Xeon).", "r²SCAN+rVV10 single point, 14 runs (spin-polarised): from 8 s (12 atoms, 60 k-points, light settings) to 39 s (24 atoms, 36 k-points, light settings) on 16 vCPUs, summing to 4.4 min.", "r²SCAN+rVV10 relaxation, 4 runs (12 atoms, spin-polarised): from 18 s (120 k-points, 2 steps) to 62 s (36 k-points, 10 steps) on 16 vCPUs, summing to 2.4 min.", "r²SCAN+rVV10 single point with band energies, 3 runs (12 atoms, 120 k-points, spin-polarised): from 35 s (bands at 8 k-points) to 59 s (bands at 150 k-points) on 16 vCPUs (Intel Xeon), summing to 2.5 min.", "Together these used 2.5 vCPU-hours."]}}